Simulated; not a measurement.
{"formula": "YIr4Ge6", "space_group": "I-42m", "property": "orbital make-up of the electronic states", "method": {"name": "r²SCAN, with Löwdin's projections of the states", "program": "our DFT code", "known_error": "In our tests on 61 crystals, our DFT code and VASP agreed within 0.05 eV on a centre and 1 point on a share nine times in ten, but another choice of orbitals often changes a share by 10 to 60% of itself, and typically moves a centre by 0.1 eV, or by 0.3 for an early metal's d and 0.7 for a metal's p."}, "notes": ["Our DFT code projects the states on free atoms' orbitals, made orthogonal by Löwdin's method, and our own script averages over energy, so counts and shares are approximate.", "A shell's centre is the mean energy of the middle 80% of its filled states, over all its element's atoms, and its marks are the means around their 10% and 90% points. Its count includes its share of the bonds, so a formally empty shell has one too.", "Energies are from the Fermi level, and states are counted down to −12 eV, or −17 for Y 4d, Ge 4s and Ge 4p. A shell may have gaps between its marks, so its centre is a mean and needn't be a level. Weight in a distant band can pull a mark far out, and the centre too.", "Densities of states are of both spins, and are converged to about 5%, except beside narrow peaks and in dips. Those at the Fermi level are averaged over about 0.1 eV, so beside a steep edge they take in its tail.", "The rest of the states lies in shells that aren't named, such as most elements' outer s, or in no orbital, as between the atoms. Most metals' empty p shells aren't projected on, so their neighbours' counts and shares take in part of that weight.", "The d shell of Y is wide enough to take in part of the neighbours' states, so its weight in the filled states and at the Fermi level can be too high.", "These states are calculated without spin–orbit coupling, which would split Ir 5d."], "values": {"filled_shells": {"Y 4d": {"electrons_per_atom": 2.0, "centre_eV": -3.87, "lower_mark_eV": -9.3, "upper_mark_eV": -1.1}, "Ir 5d": {"electrons_per_atom": 8.0, "centre_eV": -4.09, "lower_mark_eV": -7.0, "upper_mark_eV": -2.2}, "Ge 4s": {"electrons_per_atom": 1.4, "centre_eV": -9.73, "lower_mark_eV": -12.0, "upper_mark_eV": -4.3}, "Ge 4p": {"electrons_per_atom": 2.7, "centre_eV": -4.47, "lower_mark_eV": -8.4, "upper_mark_eV": -1.5}}, "states_at_the_fermi_level_per_eV_per_atom": 0.21, "mean_states_per_eV_per_atom_in_ranges_from_the_fermi_level": {"−1.5 to 0 eV": 0.18, "−0.3 to 0 eV": 0.18, "0 to 0.3 eV": 0.35, "0 to 1.5 eV": 0.5}, "shares_at_the_fermi_level_percent": {"Ge 4p": 44, "Ir 5d": 29, "Y 4d": 12, "Ge 4s": 8, "the rest": 7}, "states_at_the_fermi_level_per_eV_per_atom_of_its_element": {"Y 4d": 0.27, "Ir 5d": 0.16, "Ge 4s": 0.029, "Ge 4p": 0.17}}, "structure": {"cell": {"a": 6.606, "c": 8.952}, "sites": [["Y", "2a", 0, 0, 0], ["Ir", "8i", 0.1868, 0.1868, 0.4152], ["Ge", "4c", 0, 0.5, 0], ["Ge", "8i", 0.1648, 0.1648, 0.6968]], "relaxed_in": "r²SCAN", "starting_structure": "a calculated one from the Alexandria database"}, "ground_state": {"method": "r²SCAN", "program": "our DFT code", "energy_above_hull_meV_per_atom": 16, "magnetic_order": "none"}, "notes_on_the_results": {"notes": ["Within 1.5 eV of the Fermi level the density of states, per eV and atom and averaged over about 0.1 eV, is highest (0.75) at +0.90 eV. It stays above half of that from +0.18 to +1.28 eV. Within 1.5 eV of the Fermi level it is lowest (0.11) at −1.35 eV."]}, "run_times": {"this_property": ["Our DFT code, r²SCAN single point with density of states (11 atoms, 8×8×8 k-mesh, 14×14×14 k-mesh for the density of states): 48 s on 16 vCPUs (AMD EPYC)."]}}